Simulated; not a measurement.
{"formula": "AuAlTe2", "space_group": "P4_2/m", "property": "orbital make-up of the electronic states", "method": {"name": "r²SCAN+rVV10, with Löwdin's projections of the states", "program": "our DFT code", "known_error": "In our tests on 61 crystals, our DFT code and VASP agreed within 0.05 eV on a centre and 1 point on a share nine times in ten, but another choice of orbitals often changes a share by 10 to 60% of itself, and typically moves a centre by 0.1 eV, or by 0.3 for an early metal's d and 0.7 for a metal's p."}, "notes": ["Our DFT code projects the states on free atoms' orbitals, made orthogonal by Löwdin's method, and our own script averages over energy, so counts and shares are approximate.", "A shell's centre is the mean energy of the middle 80% of its filled states, over all its element's atoms, and its marks are the means around their 10% and 90% points. Its count includes its share of the bonds, so a formally empty shell has one too.", "Energies are from the valence-band top, and states are counted down to −12 eV, or −17 for Al 3p, Te 5s and Te 5p. A shell may have gaps between its marks, so its centre is a mean and needn't be a level. Weight in a distant band can pull a mark far out, and the centre too.", "The shares of the highest filled and the lowest empty state are means over any states that are degenerate with them. Those within 0.3 eV can differ, since a flatter band nearby can outweigh that state.", "These states are calculated without spin–orbit coupling, which would split Au 5d and Te 5p.", "The remaining notes are on the crystal's structure and ground state.", "The gap in r²SCAN+rVV10 is typically 20 to 30% too narrow, by our tests."], "caution": "Some of these results are doubtful; see the notes after them.", "structure": {"cell": {"a": 6.32, "c": 6.654}, "sites": [["Au", "2c", 0, 0.5, 0], ["Al", "2e", 0, 0, 0.25], ["Te", "4j", 0.2675, 0.19, 0]], "relaxed_in": "r²SCAN+rVV10", "starting_structure": "a calculated one from the Alexandria database"}, "values": {"filled_shells": {"Au 5d": {"electrons_per_atom": 9.8, "centre_eV": -2.65, "lower_mark_eV": -4.1, "upper_mark_eV": -1.4}, "Al 3p": {"electrons_per_atom": 1.8, "centre_eV": null, "lower_mark_eV": null, "upper_mark_eV": -0.9}, "Te 5s": {"electrons_per_atom": 1.7, "centre_eV": -10.47, "lower_mark_eV": -11.5, "upper_mark_eV": -5.1}, "Te 5p": {"electrons_per_atom": 4.3, "centre_eV": -2.12, "lower_mark_eV": -4.7, "upper_mark_eV": -0.5}}, "shares_within_0.3_eV_of_the_valence_band_top_percent": {"Te 5p": 60, "Au 5d": 19, "Al 3p": 5, "Te 5s": 1, "the rest": 15}, "shares_within_0.3_eV_of_the_conduction_band_bottom_percent": {"Te 5p": 33, "Al 3p": 12, "Te 5s": 3, "Au 5d": 2, "the rest": 51}, "shares_of_the_highest_filled_state_percent": {"Te 5p": 52, "Au 5d": 22, "Al 3p": 4, "the rest": 22}, "shares_of_the_lowest_empty_state_percent": {"Te 5p": 41, "the rest": 59}}, "ground_state": {"method": "r²SCAN+rVV10", "program": "our DFT code", "energy_above_hull_meV_per_atom": 64, "magnetic_order": "none"}, "notes_on_the_results": {"notes": ["Part of Al 3p lies far down, among the s bands, which pull its lower mark down to −10.9 eV, and can pull its centre too, which comes out at −4.54 eV, so neither is given as a value.", "The rest of the states lies in shells that aren't named, such as most elements' outer s, or in no orbital, as between the atoms. At the conduction-band bottom it is so large that the named shells are a poor description. Most metals' empty p shells aren't projected on, so their neighbours' counts and shares take in part of that weight.", "The remaining notes are on the crystal's structure and ground state.", "Another structure of this formula, one from OQMD in space group Ibam, lies 56 meV per atom below the crystal."]}, "run_times": {"this_property": ["Our DFT code, r²SCAN+rVV10 single point with density of states (8 atoms, 4×4×4 k-mesh, 9×9×9 k-mesh for the density of states): 14 s on 16 vCPUs (AMD EPYC)."]}}